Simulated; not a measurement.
{"formula": "La3CoGa3Si2", "space_group": "P-62m", "property": "magnetic moments under pressure", "method": {"name": "r²SCAN, from cells of slightly less and more volume with the shape and atoms relaxed, at 0 K", "program": "dft", "known_error": "In our tests of r²SCAN on three strongly magnetic metals, the net moment's fall with pressure was within 12% of the measured one in two of them, but three times too small in YFe₂, and in 29 crystals whose d ln m/d ln V was 1 or more, another meta-GGA found no magnetic order in half, and typically differed by a factor of two in the rest."}, "notes": ["The remaining notes are on the crystal's structure and ground state.", "r²SCAN puts the magnetic metals Cr, Fe and Co too low in energy beside many of their compounds, so one that has been made can seem unstable, most of all where that element is among its competing phases.", "r²SCAN can give a metal moments that are too large, or that the real one lacks, and can choose the wrong order."], "values": {"log_moment_slope_with_log_volume": 2.85, "hydrostatic_bulk_modulus_GPa": 71.6}, "structure": {"cell": {"a": 7.201, "c": 4.334}, "sites": [["La", "3f", 0.3987, 0, 0], ["Co", "1a", 0, 0, 0], ["Ga", "3g", 0.7753, 0, 0.5], ["Si", "2d", "1/3", "2/3", 0.5]], "relaxed_in": "r²SCAN", "starting_structure": "a guess, made by putting other elements into a known structure and scaling its cell"}, "ground_state": {"method": "r²SCAN", "program": "dft", "energy_above_hull_meV_per_atom": 182, "magnetic_order": "antiferromagnetic"}, "notes_on_the_results": {"notes": ["With 2% less and more volume (steps of 0.02 in ln V), and the shape and atoms relaxed, in the same magnetic order, the pressure changes by +1.49 and −1.37 GPa, which is a bulk modulus of 71.6 GPa. Each 1% of volume changes a by 0.41% and c by 0.18%.", "The integral of the spin density's size, which is 0.19 μB per atom, changes by −6.09% when squeezed and by +5.29% when stretched, so d ln m/d ln V is 2.85."]}, "run_times": {"this_property": ["r²SCAN relaxation in a fixed cell, 5 runs (18 atoms, 294 k-points, spin-polarised): from 23 s (1 step) to 86 s (4 steps) on 16 vCPUs, summing to 4.4 min."]}}